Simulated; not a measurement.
{"formula": "Bi2Cu2O2SeS", "space_group": "P4mm", "property": "Seebeck coefficient against doping and temperature", "of": {"carriers": "electrons"}, "method": {"name": "Boltzmann equation at a constant relaxation time, on HSE06's bands with spin–orbit coupling, as our own script fitted them to its levels and r²SCAN's", "program": "The DFT code and BoltzTraP2 26.3.1", "known_error": "In our tests on 16 doped crystals with gaps under 1 eV in r²SCAN, it missed 66 measured coefficients by 20 μV/K in the median, and nine in ten by under 70. Our checks add no k-points between the lines that a note describes, so a value can occasionally be off by several times what they show, above all where many bands cross near an edge, as in a supercell."}, "notes": ["Each mass is that of one parabolic band with as many electrons and the same conductivity or Seebeck coefficient. Those are of the electrons alone, and count the undoped crystal's own among them.", "The values without an axis are for grains of all orientations side by side.", "While one sign of carrier conducts, the coefficient depends on how the relaxation time changes with energy, and not on its length. The second set of values has scattering in proportion to the density of states, which in doped crystals missed measurements by more, nearly always falling short, and sometimes had the wrong sign.", "Doping only moves the Fermi level in the static crystal's bands, which is crude at 10²¹ per cm³. Phonon drag and polarons are left out, and whether the crystal can be so doped or so heated isn't calculated.", "The remaining notes are on the crystal's structure and ground state.", "The ground state's two gaps alone don't show whether spin–orbit coupling has inverted the bands.", "r²SCAN puts Cu's and Ag's filled d levels too high, so such a compound's gap is typically 0.6 to 1.1 eV too narrow, and can close.", "With spin–orbit coupling a gap in r²SCAN is usually too narrow, unless the bands are inverted, so it needn't be nearer the real one than the gap without."], "caution": "Some of these results are doubtful; see the notes after them.", "values": {"net_doping_per_cm3": [1e+18, 1e+19, 1e+20, 1e+21], "seebeck_coefficient_microvolt_per_K": {"300 K": [-344, -166, -74, null], "600 K": [-468, -280, -134, null], "900 K": [-417, -356, -191, -95]}, "seebeck_coefficient_with_scattering_by_density_of_states_microvolt_per_K": {"300 K": [-284, -104, -35, null], "600 K": [-378, -188, -63, null], "900 K": [-409, -252, -96, -6]}, "seebeck_coefficient_by_axis_microvolt_per_K": {"a": {"300 K": [-351, -174, -78, null], "600 K": [-478, -289, -137, null], "900 K": [-422, -360, -190, -86]}, "c": {"300 K": [-315, -130, -9, null], "600 K": [-402, -211, -88, null], "900 K": [-379, -317, -209, -146]}}, "conductivity_over_relaxation_time_1e18_per_ohm_m_s": {"300 K": [0.091, 0.88, 7.0, null], "600 K": [0.08, 0.78, 6.8, null], "900 K": [0.11, 0.71, 6.5, 53]}, "conductivity_over_relaxation_time_by_axis_1e18_per_ohm_m_s": {"a": {"300 K": [0.11, 1.1, 9.9, null], "600 K": [0.1, 1.0, 9.6, null], "900 K": [0.15, 0.96, 9.1, 68]}, "c": {"300 K": [0.053, 0.46, 1.3, null], "600 K": [0.032, 0.28, 1.3, null], "900 K": [0.034, 0.2, 1.4, 23]}}, "undoped_seebeck_coefficient_microvolt_per_K": {"600 K": -363, "900 K": -283}, "undoped_seebeck_coefficient_with_scattering_by_density_of_states_microvolt_per_K": {"600 K": -668, "900 K": -446}, "undoped_seebeck_coefficient_by_axis_microvolt_per_K": {"a": {"600 K": -363, "900 K": -286}, "c": {"600 K": -363, "900 K": -255}}, "undoped_conductivity_over_relaxation_time_1e18_per_ohm_m_s": {"600 K": 0.0026, "900 K": 0.072}, "undoped_conductivity_over_relaxation_time_by_axis_1e18_per_ohm_m_s": {"a": {"600 K": 0.0033, "900 K": 0.098}, "c": {"600 K": 0.001, "900 K": 0.022}}, "undoped_carriers_of_each_sign_per_cm3": {"600 K": 2.5e+16, "900 K": 8e+17}, "fermi_level_above_the_conduction_band_bottom_eV": {"300 K": [-0.04, 0.04, 0.18, null], "600 K": [-0.14, -0.01, 0.16, null], "900 K": [-0.25, -0.09, 0.13, 0.48]}, "conductivity_mass_in_electron_masses": {"300 K": [0.31, 0.32, 0.4, null], "600 K": [0.35, 0.36, 0.41, null], "900 K": [0.4, 0.4, 0.43, 0.53]}, "seebeck_mass_in_electron_masses": {"300 K": [0.31, 0.33, 0.55, null], "600 K": [0.41, 0.43, 0.56, null], "900 K": [0.53, 0.54, 0.64, 1.1]}, "highest_power_factor_over_relaxation_time_1e10_W_per_m_K2_s": {"300 K": 7.2, "600 K": 26, "900 K": 48}, "doping_at_that_power_factor_per_cm3": {"300 K": 9e+20, "600 K": 1e+21, "900 K": 1e+21}, "seebeck_coefficient_at_that_power_factor_microvolt_per_K": {"300 K": -38, "600 K": -69, "900 K": -95}, "with_a_coefficient_of_at_least_100_microvolt_per_K": {"highest_power_factor_over_relaxation_time_1e10_W_per_m_K2_s": {"300 K": 3.3, "600 K": 14, "900 K": 47}, "doping_at_that_power_factor_per_cm3": {"300 K": 4e+19, "600 K": 2e+20, "900 K": 9e+20}, "seebeck_coefficient_at_that_power_factor_microvolt_per_K": {"300 K": -101, "600 K": -101, "900 K": -100}}, "gap_of_these_bands_eV": 0.82}, "structure": {"cell": {"a": 3.891, "c": 8.831}, "sites": [["Bi", "1a", 0, 0, 0], ["Bi", "1b", 0.5, 0.5, 0.2859], ["Cu", "2c", 0.5, 0, 0.6604], ["O", "2c", 0.5, 0, 0.1394], ["Se", "1a", 0, 0, 0.4735], ["S", "1b", 0.5, 0.5, 0.8097]], "relaxed_in": "r²SCAN", "starting_structure": "a calculated one from the Open Quantum Materials Database"}, "ground_state": {"method": "r²SCAN", "program": "dft", "energy_above_hull_meV_per_atom": 0, "magnetic_order": "none"}, "notes_on_the_results": {"notes": ["The bands are r²SCAN's, corrected by a fit to HSE06's own levels at 41 k-points. Near the edges the fit misses a point that is left out of it by about 5 meV, on average.", "The bands have a gap of 0.82 eV, against a gap of 0.32 eV in r²SCAN with spin–orbit coupling. HSE06 was made self-consistent on a thin k-mesh, which can widen a narrow gap by about 0.05 eV.", "Within 0.3 eV of their bottom, the conduction bands have minima at Z (one valley) and at Z (one valley, 0.28 eV higher). Valleys with a barrier of under 15 meV between them count as one. Where two bands cross, the interpolation can make the crossing look like a valley.", "The sums count the calculated bands' states within 1.2 eV of the band edges, with BoltzTraP2's limit on the Fermi function's argument (fd._FD_XMAX) set to 60. For the second set, our script finds the mean squared velocity at each energy in bins of 0.005 meV, on up to eight randomly shifted k-meshes.", "BoltzTraP2 interpolated the bands from 700 k-points that symmetry leaves distinct, and misses further points near the edges by about 1 meV. The crystal's lattice planes lie up to 8.8 Å apart, so each k-point near a band edge was put on a line of 12 across the zone, at right angles to those planes. As a check, the sums were repeated with lines of half as many, and with a Fourier series that is smoother from one line to the next, each time with other random shifts. That changes the given tables of Seebeck coefficients and conductivities by 1% or less, with a coefficient's size taken as at least 86 μV/K and at most 500.", "The undoped crystal's own electrons and holes change the coefficient by 10 μV/K or more up to 10¹⁸ per cm³ at 900 K, and the second set's often at heavier doping and lower temperature too. Those values hang on the gap, and on giving electrons and holes the same relaxation time.", "The undoped values hang on the gap, and the coefficient above all on the assumption that electrons and holes have the same relaxation time. At 600 K they hold only for a perfect crystal, since a real one's defects can outnumber so few carriers. At 300 K so few carriers cross the gap that they aren't given.", "A null Seebeck coefficient at one doping is where the Fermi level would lie over 0.5 eV beyond the gap, which wasn't calculated.", "The highest power factor is sought among the dopings of 10¹⁷ to 10²¹ per cm³ that give the coefficient the carriers' own sign, and leave the Fermi level within 0.5 eV of the gap. At 300, 600 and 900 K it is still rising at one of those limits. At 300, 600 and 900 K its coefficient is under 100 μV/K in size, so the carriers' own conduction of heat would leave a poor thermoelectric."]}, "run_times": {"this_property": ["r²SCAN+SOC single point with band energies, 5 runs (8 atoms, 128 k-points): from 15 s (bands at 35 k-points) to 30 s (bands at 139 k-points) on 16 vCPUs (AMD EPYC), summing to 1.7 min.", "r²SCAN+SOC single point with band energies, 3 runs (8 atoms, 128 k-points): from 23 s (bands at 4 k-points) to 32 s (bands at 10 k-points) on 4 vCPUs (AMD EPYC), summing to 81 s.", "Gaussian-process model of a hybrid's correction to the bands, 3 runs: 2 s each on 4 vCPUs, summing to 6 s.", "HSE06+SOC single point with band energies, 2 runs (8 atoms, 36 k-points, light settings): 72 s (bands at 13 k-points) and 92 s (bands at 18 k-points) on 16 vCPUs (AMD EPYC).", "r²SCAN+SOC single point with band energies, 3 runs (8 atoms, 128 k-points): from 30 s (bands at 128 k-points) to 38 s (bands at 129 k-points) on 16 vCPUs (Intel Xeon), summing to 1.7 min.", "BoltzTraP2, band interpolation and Boltzmann transport, 3 runs (8 atoms, 12 bands): from 14 s (700 irreducible k-points) to 15 s (544 irreducible k-points) on 4 vCPUs (AMD EPYC), summing to 43 s.", "BoltzTraP2, band interpolation and search for valleys (8 atoms, 12 bands, 321 irreducible k-points): 5 s on 4 vCPUs (AMD EPYC).", "Together these used 1.8 vCPU-hours."]}}